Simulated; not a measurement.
{"formula": "ScHfFeRh", "space_group": "P4mm", "property": "magnetic ordering temperature, exchange couplings and magnons", "method": {"name": "r²SCAN linear response, with a classical Monte Carlo", "program": "The DFT code and UppASD 6.0.2"}, "notes": ["The spins are turned slightly, with all the electrons free to relax, and the energy is mapped on E = −Σ J e·e over pairs of unit vectors, so a positive J favours parallel spins.", "The Curie–Weiss temperature is much rougher than an ordering temperature, and can have the wrong sign where couplings compete.", "A coupling's neighbours are the number of such pairs that an atom of its first site has, on average.", "The values leave out spin–orbit coupling.", "The remaining notes are on the crystal's structure and ground state.", "r²SCAN puts the magnetic metals Cr, Fe and Co too low in energy beside many of their compounds, so one that has been made can seem unstable, most of all where that element is among its competing phases.", "r²SCAN can give a metal moments that are too large, or that the real one lacks, and can choose the wrong order."], "caution": "Some of these results are doubtful; see the notes after them.", "structure": {"cell": {"a": 3.165, "c": 6.427}, "sites": [["Sc", "1a", 0, 0, 0], ["Hf", "1a", 0, 0, 0.4787], ["Fe", "1b", 0.5, 0.5, 0.2509], ["Rh", "1b", 0.5, 0.5, 0.7379]], "relaxed_in": "r²SCAN", "starting_structure": "a calculated one from the Alexandria database"}, "values": {"neel_temperature_K": 143, "mean_field_temperature_K": 195, "curie_weiss_temperature_K": 143, "model_keeps_the_order": true, "magnon_bandwidth_meV": 212, "mean_spins_by_hirshfeld_partitioning_μB": {"Fe": 0.92}, "chief_couplings": [{"pair": "Fe–Fe", "distance_Å": 3.16, "neighbours": 2, "spins": "parallel", "J_meV": 9.3}, {"pair": "Fe–Fe", "distance_Å": 3.16, "neighbours": 2, "spins": "opposed", "J_meV": 2.4}, {"pair": "Fe–Fe", "distance_Å": 4.48, "neighbours": 4, "spins": "opposed", "J_meV": -3.4}, {"pair": "Fe–Fe", "distance_Å": 6.33, "neighbours": 2, "spins": "parallel", "J_meV": 4.4}, {"pair": "Fe–Fe", "distance_Å": 6.33, "neighbours": 2, "spins": "parallel", "J_meV": 0.6}, {"pair": "Fe–Fe", "distance_Å": 6.43, "neighbours": 2, "spins": "parallel", "J_meV": 9.9}, {"pair": "Fe–Fe", "distance_Å": 7.08, "neighbours": 4, "spins": "parallel", "J_meV": -0.31}, {"pair": "Fe–Fe", "distance_Å": 7.08, "neighbours": 4, "spins": "opposed", "J_meV": 0.06}, {"pair": "Fe–Fe", "distance_Å": 7.83, "neighbours": 8, "spins": "opposed", "J_meV": -0.42}, {"pair": "Fe–Fe", "distance_Å": 12.85, "neighbours": 2, "spins": "parallel", "J_meV": 1.8}]}, "ground_state": {"method": "r²SCAN", "program": "dft", "energy_above_hull_meV_per_atom": 86, "magnetic_order": "antiferromagnetic"}, "notes_on_the_results": {"notes": ["In this calculation it is a metal. The spins of Fe are given the atoms' own moments, by Hirshfeld's partitioning, since the DFT code's figure for the moment that turns with each is much smaller, or of the other sign. The magnons depend on that choice, and are rough.", "All of one atom's couplings add up to: Fe +67.1 meV. In such a sum each counts as positive where it favours this order. The model fades them out between 12 and 24 Å, and each sum is of the faded ones, though the chief couplings are given whole. Pairs that the crystal's symmetry relates have different couplings in this order, which no Heisenberg model on a rigid lattice would give. The couplings are therefore averaged for all but the magnons, and then add up to: Fe +50.4 meV. In the model, parallel spins lie 6.7 meV per spin above this order, with the structure held.", "In the model this order is stable against every small turn, so no spiral, canting or other order lies lower.", "Moments this small change their size as they turn, which the model leaves out, so the temperatures may be wrong by a factor of two or more.", "The magnons are from linear spin-wave theory without anisotropy, and long waves travel at 57 km/s in the fastest direction and 11 in the slowest. But the long waves depend too much on distant couplings for that to be given as a value. The higher magnons would be broadened by the electrons' spin flips. The model holds these small moments at a fixed size, so its magnons may be far off.", "The response is on a k-mesh of 768 points, with a smearing of 0.1 eV.", "A metal's distant couplings converge slowly. In our test on 142 metals of up to 16 atoms, by the force theorem, a k-mesh 1.5 times as fine, with the couplings faded out by 36 Å, changed the mean-field temperature by a median 1%. It changed those stiffnesses and magnon speeds that we would give as values by a median 3%, and one in ten by over 14%, and it reversed the order's stability against small turns in 9 of the metals."]}, "run_times": {"this_property": ["r²SCAN single point (8 atoms, 108 k-points, spin-polarised, light settings): 17 s on 4 vCPUs (AMD EPYC).", "r²SCAN single point with exchange couplings (8 atoms, 768 k-points, spin-polarised): 10 min on 16 vCPUs (Intel Xeon).", "UppASD, classical Heisenberg Monte Carlo temperature scan with the model's ground state and spin waves (2 spins and 934 couplings per cell, supercells of some thousands of spins): 5.8 min on 2 vCPUs (AMD EPYC).", "Together these used 2.9 vCPU-hours."]}}